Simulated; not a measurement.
{"formula": "ThMgIr2H6", "space_group": "R-3m", "property": "band gap", "method": {"name": "HSE06, without phonons or spin–orbit coupling, but for the values that name the coupling", "program": "dft", "known_error": "In our tests on nine compounds of Pd, Pt or Ir without moments, none an oxide, fluoride or chloride, HSE06 missed the measured gap by 0.3 eV on average, either way."}, "notes": ["In our tests on eight semiconductors of Ru or Ir, HSE06's gaps were 0.3 eV wider than measured on average, and r²SCAN's were the nearer in six.", "HSE06's band edges were sought on its k-mesh, at points where the ground state's bands lie at or near their edges, and where its own levels pointed to a narrower gap. So a place that symmetry doesn't fix is usually taken from those bands, and is only rough.", "The change that spin–orbit coupling makes to the gap is from HSE06 made self-consistent with it.", "Coordinates of k are in the reciprocal axes of the conventional cell."], "values": {"band_gap_eV": 1.01, "gap_type": "indirect", "valence_top_at": "zone-boundary point k = (0, 0, 1.5)", "conduction_bottom_at": "zone-boundary point k = (0.5, 0, 0.5)", "least_direct_gap_eV": 1.94, "least_direct_gap_at": "near k = (0.02, 0.05, 1.48)", "band_gap_with_spin_orbit_eV": 0.73, "least_direct_gap_with_spin_orbit_eV": 1.49}, "structure": {"cell": {"a": 4.582, "c": 15.84}, "sites": [["Th", "3a", 0, 0, 0], ["Mg", "3b", 0, 0, 0.5], ["Ir", "6c", 0, 0, 0.2128], ["H", "18h", 0.1612, 0.8388, 0.396]], "relaxed_in": "r²SCAN", "starting_structure": "a calculated one from the Alexandria database"}, "ground_state": {"method": "r²SCAN", "program": "dft", "energy_above_hull_meV_per_atom": 0, "band_gap_eV": 0.76, "band_gap_with_spin_orbit_eV": 0.5, "magnetic_order": "none"}, "run_times": {"this_property": ["HSE06 single point with band energies, 2 runs (10 atoms): 12 s (50 k-points, bands at 2 k-points) and 19 s (196 k-points, bands at 5 k-points) on 16 vCPUs (Intel Xeon).", "HSE06 single point (10 atoms, 196 k-points): 11 s on 16 vCPUs (AMD EPYC).", "HSE06+SOC single point with band energies (10 atoms, 50 k-points, bands at 2 k-points): 34 s on 16 vCPUs (Intel Xeon).", "Together these used 20 vCPU-minutes."]}}